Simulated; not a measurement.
{"formula": "GaSe", "space_group": "P6_3mc", "property": "point defect", "of": {"defect": "Cl on Se's site", "site": ["Se", "2a", 0, 0, 0.3612]}, "method": {"name": "r²SCAN+rVV10 supercell at one k-point, searched from several starting structures in PBEsol, corrected for its size, and set against HSE06's band edges", "program": "VASP 6.6.1, with our DFT code for the band edges and the permittivity, and pydefect 0.10.1 for the correction"}, "notes": ["Cl₂ is taken as no richer than at 1000 K and 1 bar, and all else is at 0 K.", "The remaining notes are on the crystal's structure and ground state.", "The gap in r²SCAN+rVV10 is typically 20 to 30% too narrow, by our tests."], "caution": "Some of these results are doubtful; see the notes after them.", "structure": {"cell": {"a": 3.755, "c": 32.175}, "sites": [["Ga", "2a", 0, 0, 0], ["Ga", "2a", 0, 0, 0.0756], ["Ga", "2b", "1/3", "2/3", 0.2496], ["Ga", "2b", "1/3", "2/3", 0.3252], ["Se", "2a", 0, 0, 0.2137], ["Se", "2a", 0, 0, 0.3612], ["Se", "2b", "1/3", "2/3", 0.464], ["Se", "2b", "1/3", "2/3", 0.6116]], "relaxed_in": "r²SCAN+rVV10", "starting_structure": "a measured one from the Crystallography Open Database"}, "values": {"host_band_gap_eV": 1.86, "stable_charges": [1, 0, -1], "transition_levels": [{"charges": "+1/0", "above_valence_band_eV": 1.14, "below_conduction_band_eV": 0.73}, {"charges": "0/-1", "above_valence_band_eV": 1.24, "below_conduction_band_eV": 0.63}], "formation_energy_with_fermi_level_at_valence_band_top_eV": {"+1": 0.26, "0": 1.4, "-1": 2.63}, "formation_energy_with_fermi_level_in_mid_gap_eV": 1.19, "growth_for_these_energies": {"favours_the_defect": "most", "chemical_potentials_from_elements_at_0_K_eV": {"Cl": -1.89, "Se": -1.35}, "in_equilibrium_with": ["elemental Ga", "solid GaCl₂ (structure by analogy)"]}, "unpaired_electrons": {"+1": 0, "0": 1, "-1": 0}, "capture_of_a_carrier": {"charge_before": 0, "captures": "hole", "zero_phonon_line_eV": 1.13, "relaxation_energy_eV": 0.68, "mean_phonon_energy_meV": 14, "huang_rhys_factor": 47.1, "classical_barrier_to_nonradiative_capture_eV": 0.08, "emission_peak_if_radiative_eV": 0.46, "emission_width_at_300_K_eV": 0.45}}, "ground_state": {"method": "r²SCAN+rVV10", "program": "our DFT code", "energy_above_hull_meV_per_atom": 0, "magnetic_order": "none"}, "notes_on_the_results": {"notes": ["Charges from +1 to −1 were calculated, in a supercell of 144 atoms whose images lie 11.3 Å apart. There, at one mean-value k-point, away from Γ, VASP relaxed 13 defect structures with PBEsol, and then, with r²SCAN+rVV10, the best at each charge that the defect held. A relaxation stops, often at its first step in the second functional, once it is predicted to gain under 4 meV more in the first or 8 meV in the second, and that gain is counted. One that runs out of steps may have up to 50 meV left. The size correction (after Kumagai and Oba) uses a static permittivity taken as 6.0 to 10.3 by axis. In our DFT code's perturbation theory with r²SCAN a polar vibration is too near zero in frequency to fix the permittivity, and that vibration is taken as real and very soft. Of three sites it is on the one that is lowest at a charge of +1, by 0.00 and 0.01 eV in PBEsol. Its other charges were started only there, and on another site its levels may differ. Of the four sites that Se has, only three were calculated.", "Aligned by the mean electrostatic potential, HSE06's valence-band top lies 0.19 eV below r²SCAN+rVV10's, and its conduction-band bottom 0.26 eV above r²SCAN+rVV10's, whose gap is 1.42 eV with the supercell's settings. Unless it is said below, a deep level stays put while those edges move, so its depth changes by that edge's shift.", "At a charge of +1, it has 3 Ga at 2.53 Å, where Se had 3 Ga at 2.46 Å, and lies 0.3 Å off the site. At a charge of 0, with one unpaired electron and 33% of the atoms' spin on one Ga, it has 2 Ga at 2.40 Å, where Se had 3 Ga at 2.46 Å (of which 1 Ga is now 3.35 Å away), and lies 0.3 Å off the site, and one Ga atom has moved 1.0 Å away from the defect's site. At a charge of −1, it has 2 Ga at 2.39 Å, where Se had 3 Ga at 2.46 Å (of which 1 Ga is now 3.73 Å away), and one Ga atom has moved 1.4 Å away from the defect's site.", "At a charge of 0 the defect can capture a hole from the valence-band top, which frees 1.13 eV. The atoms then move, by 6.8 amu^½ Å in mass-weighted distance, and give 0.68 eV to phonons, so the emission peaks at 0.46 eV. Of that relaxation, 0.03 eV is the correction for the cell's size, mostly for the ions' polarisation beyond it. The motion and its forces are only those within the cell. By the forces that set off that motion, the phonons' mean energy is 14 meV, and so the Huang–Rhys factor is 47. That makes the band 0.23 eV wide at half its height in the cold, and 0.45 eV at 300 K. The two states' parabolas cross 0.08 eV up, which is the classical barrier to capture without light. Any error in HSE06's gap passes into these energies. Stiff modes rule the phonons' mean energy, so the Huang–Rhys factor is a lower bound. In our tests in GaN, this method's emission peaks were 0.15 to 0.9 eV too low.", "The charge 0 is stable by only 0.05 eV, which is within this method's error, so it may not be stable at all. Only the nearest neighbours are listed, so longer bonds may be left out."], "on_the_method": {"known_error": "Twenty donors' levels were 0.15 eV from measured ones on average, but the seven deeper than 0.1 eV were 0.4 off and the worst 1.4; formation energies were 0.5 eV off for Schottky and Frenkel pairs, nearly all in halides, and a like calculation of neutral oxygen vacancies was 0.8 eV off."}}, "run_times": {"this_property": ["Our DFT code, r²SCAN single point, 2 runs (16 atoms): 11 s (36 k-points) and 18 s (200 k-points) on 4 vCPUs (AMD EPYC).", "Our DFT code, r²SCAN single point with band energies, 2 runs (16 atoms, 36 k-points): 21 s (bands at 42 k-points) and 29 s (bands at 3 k-points) on 4 vCPUs.", "Our DFT code, HSE06 single point with band energies (16 atoms, 49 k-points, bands at 3 k-points): 3.7 min on 16 vCPUs (Intel Xeon).", "Our DFT code, r²SCAN single point with band energies (16 atoms, 64 k-points, bands at 4 k-points): 18 s on 4 vCPUs (Intel Xeon 6975P-C).", "Our DFT code, r²SCAN DFPT Γ-point phonons, permittivity and Born charges with their ground state (16 atoms, 64 k-points, 288-point k-mesh for the density and further k-points of its own for the field's response): 3.0 min on 16 vCPUs (AMD EPYC).", "pydefect, finite-size charge corrections, 14 runs: 2 to 4 s each on 4 vCPUs (Intel Xeon), summing to 37 s.", "Its runs, timed or not, include those on the perfect crystal, and any on an element, but not those behind its hull of competing phases."]}}